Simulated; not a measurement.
{"step": "SiI2CH3* → CH3* + SiI2*", "face": "ZrSi₂(021)", "about": "Part of a network of reactions for the thermal atomic layer deposition of ZrSi2 on itself. The slab was cut from the crystal at rev-vdW-DF2's lattice (a = 3.698, b = 14.789, c = 3.674 Å), and is 8.9 Å thick, with its lowest 56% of atoms held and Si outermost. In rev-vdW-DF2 it had the lowest surface energy, by only 2.8%, of 36 endings of 9 low-index faces that aren't polar, each in its smallest cell, at chemical potentials midway between those of the film's equilibria with its two neighbouring solids. In rev-vdW-DF2's tests of this slab with Cl, CO and an adatom, a finer k-mesh than the energies' moved an energy of adsorption by up to 0.02 eV (1.3%), a wider cell (where the site was the same) by 0.03 eV (2.3%), and more held layers by 0.10 eV (7.1%), where the percentages are of those energies' mean size. By rev-vdW-DF2's static energies this ending would take up more Si even at the film's Si-poor limit, so a lone fragment here binds to a face that would probably be partly covered.", "method": "Plane-wave PAW DFT in our DFT code. rev-vdW-DF2 made the structures and vibrations, from starts that learned potentials proposed, and r²SCAN+rVV10, optB88-vdW and RPBE are single points on those structures. optB88-vdW is close kin to rev-vdW-DF2, so their agreement shows little, and RPBE has no dispersion, so it binds large fragments too weakly. A star marks what is adsorbed. Each fragment is alone in its cell on a clean face, where a film that grows is crowded and rough. Energies are electronic, with no zero-point energy unless they say so. The slab is Zr18Si36, with its lowest 30 atoms held, in a cell of 0.92 nm² by 25 Å, with a dipole correction. Its k-mesh is 2×2 shifted for structures and 3×3 for energies, which are extrapolated from a Gaussian smearing of 0.2 eV. Each energy had a search for lower electronic states. rev-vdW-DF2's also tested for a magnet, and the other methods have spin only where it found one. Wavenumbers are with the slab held still, so by the reduced mass the stretch of a bond to one of its atoms is too low, by up to about half where that atom is much the lighter. Reactants and products are each at their lowest found, and apart, from runs that aren't among those timed here. Atoms count as bonded within 1.22 times the sum of their covalent radii plus 0.1 Å, and hollows of different stacking aren't told apart.", "search": "The learned potential PET-MAD began 36 scans and 80 guesses with the bonds half made, and refined the lowest, which it also tried at 24 other places. Another learned potential climbed from 32 copies of the lowest tops. DFT tried 2 of the lowest paths, and a lower one may exist. Moves between sites and conformers are taken to be faster than the step. One calculator jumped between all these structures, which is the likely cause of any warning on its trajectory's energy.", "known_errors": ["Against 15 barriers of small molecules on Ru, Rh, Ir and NiAl, derived from measurements (three are those of functionals that match molecular beams, one of them RPBE), the mean absolute error was 0.41 eV (46% of the mean size) in rev-vdW-DF2, 0.50 (55%) in r²SCAN+rVV10, 0.35 (39%) in optB88-vdW and 0.16 (18%) in RPBE. On average rev-vdW-DF2 put the 7 from the gas 0.56 eV (77%) too low, the 5 splittings on the surface 0.29 eV (31%) too low and the 3 recombinations 0.28 eV (22%) too high. In rev-vdW-DF2, 29 differences between them of over 0.2 eV (0.87 on average) were 58% off, and 86% had the right sign. So rev-vdW-DF2 missed our pass mark (0.2 eV and 25%, with differences under 50% off and 85% right in sign). RPBE met it. Trends between faces are barely tested. No measured case had a halogen, a precursor or a large ligand, or was on Mo or a silicide.", "A random 162 steps were searched again on PET-MAD alone, about three times as hard and from another seed. In rev-vdW-DF2 its top was over 0.1 eV lower (about 14% of a typical barrier) in 24, and that much higher in 11. Only 10 of the lower ones were converged saddles that lead to the products, and those were at most 0.5 eV lower.", "As a test of the program alone, VASP made r²SCAN+rVV10 single points on the same structures for 1099 steps of smaller fragments without spin. Its barriers differed from our DFT code's by a mean 0.004 eV (0.6% of their mean size), and by at most 0.03."], "outcome": "On the lowest proposed path DFT couldn't converge this step's saddle, so the barrier is only an estimate, which may be too high or too low. The top is no stationary point: DFT relaxed it with its reacting coordinates held where PET-MAD's path was highest, and with springs on any other bond within the adsorbate that was about to part. Its distances from the slab were held too, as a first relaxation slid away from that point or was otherwise unsound. ", "reaction_energy_eV": {"rev-vdW-DF2": -0.34, "r²SCAN+rVV10": -0.33, "optB88-vdW": -0.23, "RPBE": -0.34, "range": "0.11 eV, 35% of their mean size (0.11 eV without RPBE)", "signs": "agree"}, "in_rev-vdW-DF2": {"apart": {"SiI2CH3*": "Si to 1 Si; I to 1 Zr (×2)", "CH3*": "C to 1 Si and 1 Zr; H to 1 Zr", "SiI2*": "Si to 2 Si and 1 Zr; I to 1 Zr"}, "at_the_top": {"bonds_to_the_slab_Å": {"C1–Si(s)": [2.19], "Si5–Si(s)": [2.51], "Si5–Zr(s)": [2.79]}, "own_bonds_Å": {"C1–H2": 1.11, "C1–H3": 1.11, "C1–H4": 1.11, "C1–Si5": 2.15, "Si5–I6": 2.56, "Si5–I7": 2.59}, "bader_charge_e": -0.61, "bader_charges_e": {"C1": -0.8, "H2": 0.07, "H3": 0.01, "H4": 0.1, "Si5": 0.81, "I6": -0.4, "I7": -0.4}, "work_function_eV": {"clean": 4.95, "with_it": 4.88}, "d_band_centre_of_the_bonded_atoms_when_clean_eV": 1.29, "largest_move_of_a_slab_atom_Å": 0.33, "wavenumbers_cm-1": "161i 11 30 32 55 59 101 152 193 263 275 331 381 581 685 1184 1347 1380 2785 2859 2889"}}, "run_times": ["a search for a fragment's poses with the learned potential PET-MAD (61 atoms): 237 s on 16 vCPUs (AMD EPYC).", "a search for a step's saddles with the learned potential PET-MAD (61 atoms): 2,506 s on 16 vCPUs (Intel Xeon).", "rev-vdW-DF2 search for a saddle and its ends in our DFT code, with the learned potential PET-MAD choosing the steps, 2 runs (61 atoms): 2,267 to 2,511 s each on 16 vCPUs (AMD EPYC).", "rev-vdW-DF2 relaxation of a slab in our DFT code (54 atoms): 18 s on 16 vCPUs (AMD EPYC).", "rev-vdW-DF2 single point on a slab in our DFT code, with a search for lower electronic states, 3 runs (54 to 61 atoms): 11 to 225 s each on 16 vCPUs (AMD EPYC, Intel Xeon).", "r²SCAN+rVV10 single point on a slab in our DFT code, with a search for lower electronic states, 2 runs (54 to 61 atoms): 105 to 106 s each on 16 vCPUs (Intel Xeon).", "optB88-vdW single point on a slab in our DFT code, with a search for lower electronic states, 2 runs (54 to 61 atoms): 50 to 63 s each on 16 vCPUs (Intel Xeon).", "RPBE single point on a slab in our DFT code, with a search for lower electronic states, 2 runs (54 to 61 atoms): 16 to 21 s each on 16 vCPUs (AMD EPYC).", "searches for saddles and their ends with a learned potential, and not DFT (61 atoms): 27 s on one shared H100.", "rev-vdW-DF2 relaxation of a held top in our DFT code, with the learned potential PET-MAD choosing the steps (61 atoms): 132 s on 16 vCPUs (AMD EPYC).", "rev-vdW-DF2 force constants of an adsorbate by finite differences in our DFT code, 2 runs (61 atoms): 217 to 311 s each on 16 vCPUs (Intel Xeon)."]}